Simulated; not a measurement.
{"formula": "LaNiPdSbAs", "space_group": "P4/nmm", "property": "relaxed structure and formation energy", "method": {"name": "r²SCAN", "program": "dft", "known_error": "On compounds other than oxides and halides in our tests, it missed measured formation enthalpies by 0.06 eV per atom and volumes by 1.6% on average. Its competing phases and elements may have used any of our builds. Put on one zero, their energies agreed within 0.13 meV per atom in nine of ten, but about one magnetic run in fifty ended in another state."}, "notes": ["A learned potential took the relaxation's first steps, and DFT finished it. No distortion of lower symmetry was looked for, except any that an order of spins or orbitals brings, so the crystal may be unstable against one.", "The values with spin–orbit coupling rest on a further run, with no atom moved. All the others leave it out.", "The hull is built from a list of measured and predicted phases of these elements, in the same method. Most of those were relaxed by a learned potential and then loosely by DFT, which in a few left the potential's cell as it was.", "In our tests the cohesive energies of 22 transition metals missed by 0.4 eV per atom on average, and a compound carries its elements' errors in proportion.", "The states at the Fermi level are averaged over about 0.1 eV.", "Our list of phases has no other structure of this formula, so none was compared."], "values": {"formation_energy_eV_per_atom": -0.893, "energy_above_hull_meV_per_atom": 50, "cohesive_energy_eV_per_atom": 4.51, "band_gap_eV": 0.0, "states_at_fermi_level_per_eV_per_atom": 0.39, "unenhanced_sommerfeld_coefficient_mJ_per_K2_per_mol_of_atoms": 0.92, "density_g_per_cm3": 8.4, "volume_Å3_per_atom": 19.8, "magnetic_order": "none", "formation_energy_with_spin_orbit_eV_per_atom": -0.89, "band_gap_with_spin_orbit_eV": 0.0, "states_at_fermi_level_with_spin_orbit_per_eV_per_atom": 0.39, "dimensions_of_bonding": 3, "is_polar": false, "nearest_neighbours_Å": {"Ni–As": 2.33, "Ni–Sb": 2.56, "Pd–As": 2.62, "La–Pd": 3.22}, "neighbours": {"La": "4 Pd at 3.22 Å, 4 As at 3.30 Å, 4 Ni at 3.45 Å and 4 Sb at 3.45 Å [1 more As at 3.69 Å]", "Ni": "1 As at 2.33 Å, 4 Sb at 2.56 Å and 4 La at 3.45 Å", "Pd": "4 As at 2.62 Å, 4 Pd at 3.16 Å and 4 La at 3.22 Å [PdAs₄ tetrahedron, angles 106 to 117°]", "Sb": "4 Ni at 2.56 Å, 4 Sb at 3.16 Å and 4 La at 3.45 Å", "As": "1 Ni at 2.33 Å, 4 Pd at 2.62 Å and 4 La at 3.30 Å"}, "lowest_mixture_of_other_formulas": [{"formula": "LaNiPdAs2", "space_group": "P4/nmm", "share_of_atoms": 0.5, "formation_energy_eV_per_atom": -1.007, "structure_is_by_analogy": true}, {"formula": "LaNiPdSb2", "space_group": "P4/nmm", "share_of_atoms": 0.5, "formation_energy_eV_per_atom": -0.879, "structure_is_from": "OQMD"}], "energy_above_that_mixture_meV_per_atom": 50}, "structure": {"origin_choice": 2, "cell": {"a": 4.471, "c": 9.908}, "sites": [["La", "2c", 0.25, 0.25, 0.2345], ["Ni", "2c", 0.25, 0.25, 0.6264], ["Pd", "2a", 0.75, 0.25, 0], ["Sb", "2b", 0.75, 0.25, 0.5], ["As", "2c", 0.25, 0.25, 0.8618]], "relaxed_in": "r²SCAN", "before_relaxation": {"source": "a calculated one from the Open Quantum Materials Database", "space_group": "P4/nmm", "origin_choice": 2, "cell": {"a": 4.485, "c": 9.947}, "sites": [["La", "2c", 0.25, 0.25, 0.2362], ["Ni", "2c", 0.25, 0.25, 0.6283], ["Pd", "2a", 0.75, 0.25, 0], ["Sb", "2b", 0.75, 0.25, 0.5], ["As", "2c", 0.25, 0.25, 0.8631]]}}, "notes_on_the_results": {"notes": ["Through its 4 As, La shares edges with 4 La and 4 Pd, and corners with 4 La (La–As–La 146°) and 8 Pd. Through its 4 As, Pd shares edges with 4 La and 4 Pd, and corners with 8 La and 4 Pd (Pd–As–Pd 117°). That count leaves out Ni and Sb.", "The formation energy is relative to double hcp La, ferromagnetic fcc Ni, fcc Pd (ferromagnetic in r²SCAN, unlike the real metal; the moments lower that metal by about 10 meV per Pd atom), rhombohedral Sb and black As (not its usual form).", "No lower state came from starting with parallel or opposed spins."]}, "run_times": {"relaxation_and_ground_state": ["The learned potential PET-OMat, first guess at the structure, which DFT may not use (10 atoms): 9 s on 4 vCPUs (Intel Xeon).", "r²SCAN single point, 8 runs (10 atoms): from 14 s (196 k-points, light settings) to 40 s (192 k-points, spin-polarised, light settings) on 4 vCPUs (Intel Xeon), summing to 3.4 min.", "r²SCAN single point, 4 runs (20 atoms, spin-polarised, light settings): from 14 s (98 k-points) to 42 s (96 k-points) on 16 vCPUs (Intel Xeon), summing to 1.7 min.", "r²SCAN relaxation (10 atoms, 196 k-points, 5 steps): 11 s on 16 vCPUs (Intel Xeon).", "r²SCAN single point with band energies (10 atoms, 256 k-points, bands at 115 k-points): 13 s on 16 vCPUs (Intel Xeon).", "r²SCAN single point with density of states (10 atoms, 147 k-points, 1,176-point k-mesh for the density of states): 12 s on 16 vCPUs (Intel Xeon).", "r²SCAN+SOC single point with density of states (10 atoms, 147 k-points, 1,176-point k-mesh for the density of states): 30 s on 16 vCPUs (Intel Xeon).", "Together these used 59 vCPU-minutes."]}}